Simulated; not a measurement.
{"formula": "TiAu4In", "space_group": "Pmmm", "property": "Mössbauer parameters", "of": {"nucleus": "197Au"}, "method": {"name": "r²SCAN", "program": "dft", "known_error": "Those of linear gold(I) were 11 to 38% too small, and those of square-planar gold(III) up to 1.9 mm/s off, most of all where the measured one is near zero. These runs use the DFT code's usual PAW data, as the ground state did."}, "notes": ["The hyperfine field rests on the calculated magnetic order, leaves out its orbital and dipolar parts, which can be as large, and isn't given as a value. It has hardly been tested at this nucleus, and may be several times off.", "Spin–orbit coupling is left out, which can move the gradients at and beside Au and In. In our tests it moved some heavy elements' by next to nothing, and Bi's in Bi₂Se₃ by over half.", "The gradients are those of the magnetic state, whose order, uneven filling of the orbitals or slight distortion can give a site a gradient or an asymmetry that the structure's symmetry forbids.", "The line was fitted to shifts from −1.47 to +2.45 mm/s, so one outside that range may be further off.", "The remaining notes are on the crystal's structure and ground state.", "r²SCAN can give a metal moments that are too large, or that the real one lacks, and can choose the wrong order."], "caution": "The crystal's structure or ground state is in some doubt; see the notes after the results.", "values": {"sites": {"Au1": {"isomer_shift_mm_per_s": null, "quadrupole_splitting_mm_per_s": -1.37, "Vzz_1e21_V_per_m2": -12.9, "asymmetry": 0.17, "Vzz_axis": "along c (along its bonds to Au and Ti)", "contact_hyperfine_field_T": null}, "Au2": {"isomer_shift_mm_per_s": null, "quadrupole_splitting_mm_per_s": -0.88, "Vzz_1e21_V_per_m2": -8.26, "asymmetry": 0.01, "Vzz_axis": "along c (along its bonds to Au and In)", "contact_hyperfine_field_T": null}}}, "structure": {"cell": {"a": 3.312, "b": 3.677, "c": 8.824}, "sites": [["Ti", "1a", 0, 0, 0], ["Au", "2q", 0, 0, 0.3262], ["Au", "2t", 0.5, 0.5, 0.1566], ["In", "1h", 0.5, 0.5, 0.5]], "relaxed_in": "r²SCAN", "starting_structure": "a calculated one from the Alexandria database"}, "ground_state": {"method": "r²SCAN", "program": "dft", "energy_above_hull_meV_per_atom": 60, "magnetic_order": "ferromagnetic", "kind_of_order_is_decided_in_this_method": false}, "notes_on_the_results": {"notes": ["The parameters are for atoms at rest. Velocities are for the γ ray of 77.3 keV. The splitting has the sign of eQVzz, for the ground level's tabulated quadrupole moment Q of +547 mb (Stone, IAEA, INDC(NDS)-0833, 2021). A site's number counts its element's sites in the structure's order.", "At Au1 the isomer shift comes out as +2.10 mm/s.", "At Au1 the calculation gives a contact hyperfine field of −13.1 T, counted as positive along the crystal's net spin moment.", "At Au2 the isomer shift comes out as +2.90 mm/s.", "At Au2 the calculation gives a contact hyperfine field of −30.2 T, counted as positive along the crystal's net spin moment.", "By Löwdin's projections in the DFT code, Au1's d orbitals hold 9.68 electrons, and dxy + dx²−y² − (dxz + dyz)/2 − dz² is +0.02, with z along the axis of Vzz; Au2's d orbitals hold 9.64 electrons, and dxy + dx²−y² − (dxz + dyz)/2 − dz² is +0.02, with z along the axis of Vzz. These counts move charge from anions to cations, so they compare only between sites with like neighbours, and to about 0.03 electron. A positive imbalance makes Vzz more positive, but uneven p orbitals, which aren't counted, often outweigh it.", "The isomer shift is against a source in Pt, from the density at the nucleus by a straight line that is fitted to the measured shifts of 12 sites. It misses those by nearly a fifth of their range, so the shift isn't given as a value.", "The remaining notes are on the crystal's structure and ground state.", "The magnetic order is undecided, since the lowest states are too close to rank with confidence."]}, "run_times": {"this_property": ["r²SCAN single point with electric field gradients (6 atoms, 3,724 k-points, spin-polarised): 48 s on 16 vCPUs (Intel Xeon).", "r²SCAN single point with electric field gradients on a coarser k-mesh as a check (6 atoms, 1,680 k-points, spin-polarised): 1.7 min on 4 vCPUs (Intel Xeon).", "r²SCAN single point (6 atoms, 864 k-points, spin-polarised): 57 s on 4 vCPUs (AMD EPYC).", "Together these used 23 vCPU-minutes."]}}